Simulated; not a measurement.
{"formula": "Ba2Pt4CuAs3", "space_group": "P-4m2", "property": "electric field gradients and quadrupole couplings", "method": {"name": "r²SCAN", "program": "dft", "known_error": "In our tests on 74 crystals, 83 quadrupole couplings of various elements lay typically 10% from the measured ones, and within 25% four times in five, though small ones can be far off."}, "notes": ["The gradients are for atoms at rest. Vzz is the tensor's principal value of largest size. A coupling is the size of eQVzz/h, for the isotope's tabulated quadrupole moment Q (Stone, IAEA, INDC(NDS)-0833, 2021). A site's number counts its element's sites in the structure's order.", "Spin–orbit coupling is left out, which can move the gradients at and beside Pt. In our tests it moved some heavy elements' by next to nothing, and Bi's in Bi₂Se₃ by over half."], "caution": "Some of these results are doubtful; see the notes after them.", "values": {"sites": {"Ba": {"Vzz_1e21_V_per_m2": -2.3, "asymmetry": 0.73, "isotope": "137Ba", "quadrupole_coupling_size_MHz": 13.1, "highest_NQR_line_MHz": 7.12}, "Pt1": {"Vzz_1e21_V_per_m2": null}, "Pt2": {"Vzz_1e21_V_per_m2": null}, "Pt3": {"Vzz_1e21_V_per_m2": null}, "Cu": {"Vzz_1e21_V_per_m2": 2.22, "asymmetry": 0.0, "Vzz_axis": "along c", "isotope": "63Cu", "quadrupole_coupling_size_MHz": 11.8, "highest_NQR_line_MHz": 5.91}, "As1": {"Vzz_1e21_V_per_m2": -5.23, "asymmetry": 0.0, "isotope": "75As", "quadrupole_coupling_size_MHz": 39.3, "highest_NQR_line_MHz": 19.7}, "As2": {"Vzz_1e21_V_per_m2": 1.74, "asymmetry": 0.68, "isotope": "75As", "quadrupole_coupling_size_MHz": 13.1, "highest_NQR_line_MHz": 7.05}}}, "structure": {"cell": {"a": 4.513, "c": 10.09}, "sites": [["Ba", "2g", 0, 0.5, 0.2563], ["Pt", "1a", 0, 0, 0], ["Pt", "1b", 0.5, 0.5, 0], ["Pt", "2g", 0, 0.5, 0.616], ["Cu", "1c", 0.5, 0.5, 0.5], ["As", "1d", 0, 0, 0.5], ["As", "2g", 0, 0.5, 0.8736]], "relaxed_in": "r²SCAN", "starting_structure": "a calculated one from the Alexandria database"}, "ground_state": {"method": "r²SCAN", "program": "dft", "energy_above_hull_meV_per_atom": 88, "magnetic_order": "none"}, "notes_on_the_results": {"notes": ["In 10²¹ V/m², Vzz comes out as +8.16 (asymmetry 0.00) at Pt1, +7.75 (asymmetry 0.00) at Pt2 and +18.9 (asymmetry 0.46) at Pt3. That isn't given as a value, since it's what is left of large parts that cancel, on which our codes have disagreed.", "By Löwdin's projections, Cu's d orbitals hold 9.77 electrons, and dxy + dx²−y² − (dxz + dyz)/2 − dz² is −0.02, with z along the axis of Vzz. These counts move charge from anions to cations, so they compare only between sites with like neighbours, and to about 0.03 electron. A positive imbalance makes Vzz more positive, but uneven p orbitals, which aren't counted, often outweigh it.", "At Ba, As1 and As2, a coarser mesh of k-points may change the gradient by up to a quarter, or by 0.04 × 10²¹ V/m² where it is small."]}, "run_times": {"this_property": ["r²SCAN single point with electric field gradients, 2 runs (10 atoms): 20 s (968 k-points) and 36 s (1,960 k-points) on 16 vCPUs (AMD EPYC).", "r²SCAN single point (10 atoms, 432 k-points): 59 s on 4 vCPUs (AMD EPYC).", "Together these used 19 vCPU-minutes."]}}